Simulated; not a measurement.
{"formula": "AgPd(IO3)3", "space_group": "P-1", "property": "the band gap in LAK, TASK, mTASK or HLE17, semilocal stand-ins for a hybrid", "method": {"name": "a meta-GGA made for gaps, starting from the crystal as relaxed in r²SCAN", "program": "VASP 6.6.1", "settings": {"functional": "LAK"}, "run_in": "LAK", "in_general": "Each meta-GGA is self-consistent on the ground state's structure and magnetic order, without spin–orbit coupling. Against measured gaps, our mean signed errors for s–p semiconductors and for insulators over 4.5 eV were: TASK +0.1 and −0.5 eV, mTASK +0.4 and +0.5, LAK −0.2 and −2.4, HLE17 −0.3 and −1.7, and r²SCAN −0.6 and −2.5. All were low for oxides with empty d shells, and TASK averaged −0.7 in oxides and fluorides. VASP gives the levels, and our own scripts find the band edges. Any check in GPAW calls Libxc through a wrapper of our own for LAK and HLE17, and makes some of its PAW files afresh."}, "structure": {"cell": {"a": 7.385, "b": 8.078, "c": 8.519, "alpha": 63.18, "beta": 76.7, "gamma": 82.74}, "sites": [["Ag", "2i", 0.3085, 0.164, 0.1635], ["Pd", "1a", 0, 0, 0], ["Pd", "1b", 0, 0, 0.5], ["I", "2i", 0.2588, 0.6448, 0.7632], ["I", "2i", 0.2815, 0.2054, 0.5992], ["I", "2i", 0.3045, 0.7114, 0.2145], ["O", "2i", 0.0817, 0.2222, 0.7703], ["O", "2i", 0.107, 0.861, 0.7236], ["O", "2i", 0.137, 0.2272, 0.438], ["O", "2i", 0.2198, 0.56, 0.0018], ["O", "2i", 0.2724, 0.9329, 0.014], ["O", "2i", 0.3253, 0.4466, 0.5065], ["O", "2i", 0.3319, 0.828, 0.3469], ["O", "2i", 0.4512, 0.3282, 0.8649], ["O", "2i", 0.4781, 0.764, 0.6874]], "relaxed_in": "r²SCAN", "starting_structure": "a measured one from the Crystallography Open Database"}, "values": {"band_gap_in_LAK_in_eV": 2.01, "excess_of_the_least_direct_gap_over_the_band_gap_in_LAK_in_eV": 0.05}, "notes_on_the_results": {"notes": ["Band gap in LAK, by VASP, on the structure that r²SCAN gave: 2.01 eV, indirect, from the zone-boundary point k = (0, 0.5, 0) to the zone-boundary point k = (0.5, 0, 0.5). The least direct gap is 2.06 eV, at the zone-boundary point k = (0.5, 0, 0.5). Here k is in the reciprocal axes of the conventional cell.", "Band gap in r²SCAN itself, by our DFT code in the ground state: 1.87 eV, indirect, from the zone-boundary point k = (0, 0.5, 0) to the zone-boundary point k = (0.5, 0, 0.5)."]}, "run_times": {"this_calculation": ["VASP, LAK ground state and band-edge search (28 atoms, 3×3×3 k-mesh): 27 min on 16 vCPUs (Intel Xeon)."]}}